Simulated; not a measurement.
{"formula": "K2MgPa2Se6", "space_group": "C2/m", "property": "orbital make-up of the electronic states", "method": {"name": "r²SCAN+rVV10, with Löwdin's projections of the states", "program": "our DFT code", "known_error": "In our tests on 61 crystals, our DFT code and VASP agreed within 0.05 eV on a centre and 1 point on a share nine times in ten, but another choice of orbitals often changes a share by 10 to 60% of itself, and typically moves a centre by 0.1 eV, or by 0.3 for an early metal's d and 0.7 for a metal's p."}, "notes": ["Our DFT code projects the states on free atoms' orbitals, made orthogonal by Löwdin's method, and our own script averages over energy, so counts and shares are approximate.", "A shell's centre is the mean energy of the middle 80% of its filled states, over all its element's atoms, and its marks are the means around their 10% and 90% points. Its count includes its share of the bonds, so a formally empty shell has one too.", "Energies are from the valence-band top, and states are counted down to −12 eV, or −17 for K 3p, Pa 6d and Se 4p. A shell may have gaps between its marks, so its centre is a mean and needn't be a level. Weight in a distant band can pull a mark far out, and the centre too.", "In reality the 5f states of Pa are much changed by spin–orbit coupling and by correlation, which are left out, so their figures are only a rough guide.", "The shares of the highest filled and the lowest empty state are means over any states that are degenerate with them. Those within 0.3 eV can differ, since a flatter band nearby can outweigh that state.", "The rest of the states lies in shells that aren't named, such as most elements' outer s, or in no orbital, as between the atoms. Most metals' empty p shells aren't projected on, so their neighbours' counts and shares take in part of that weight.", "The d shell of Pa is wide enough to take in part of the neighbours' states, so its weight in the filled states can be too high.", "These states are calculated without spin–orbit coupling, which would split Se 4p.", "The remaining notes are on the crystal's structure and ground state.", "Few compounds of Pa have been made, so a missing competing phase is likelier than usual.", "A partly filled 5f shell has several states in r²SCAN, and a calculation can end in one that is up to 0.1 eV per atom above the lowest, with another gap and another ranking of the magnetic orders.", "r²SCAN puts the filled 5f levels of protactinium too high and the empty ones too low, so the real gap may be much wider than r²SCAN's.", "With spin–orbit coupling a gap in r²SCAN+rVV10 is usually too narrow, so it needn't be nearer the real one than the gap without.", "r²SCAN+rVV10 can choose the wrong magnetic order, or give one to a crystal that really has none."], "caution": "The crystal's structure or ground state is in some doubt; see the notes after the results.", "structure": {"cell": {"a": 7.161, "b": 12.409, "c": 8.043, "beta": 107.14}, "sites": [["K", "4g", 0, 0.1663, 0], ["Mg", "2c", 0, 0, 0.5], ["Pa", "4h", 0, 0.3337, 0.5], ["Se", "4i", 0.2576, 0, 0.2988], ["Se", "8j", 0.2325, 0.1649, 0.7037]], "relaxed_in": "r²SCAN+rVV10", "starting_structure": "a calculated one from the Alexandria database"}, "values": {"filled_shells": {"K 3p": {"electrons_per_atom": 6.0, "centre_eV": -14.63, "lower_mark_eV": -14.7, "upper_mark_eV": -14.4}, "Pa 6d": {"electrons_per_atom": 2.4, "centre_eV": null, "lower_mark_eV": null, "upper_mark_eV": -2.6}, "Pa 5f": {"electrons_per_atom": 1.8, "centre_eV": -1.0, "lower_mark_eV": -2.9, "upper_mark_eV": 0.0}, "Se 4p": {"electrons_per_atom": 4.7, "centre_eV": -3.0, "lower_mark_eV": -4.3, "upper_mark_eV": -2.1}}, "shares_within_0.3_eV_of_the_valence_band_top_percent": {"Pa 5f": 98, "Pa 6d": 1, "Se 4p": 1}, "shares_within_0.3_eV_of_the_conduction_band_bottom_percent": {"Pa 5f": 72, "Pa 6d": 19, "Se 4p": 4, "the rest": 5}, "shares_of_the_highest_filled_state_percent": {"Pa 5f": 100}, "shares_of_the_lowest_empty_state_percent": {"Pa 5f": 42, "Pa 6d": 40, "Se 4p": 4, "the rest": 14}}, "ground_state": {"method": "r²SCAN+rVV10", "program": "our DFT code", "energy_above_hull_meV_per_atom": 30, "magnetic_order": "antiferromagnetic"}, "notes_on_the_results": {"notes": ["Part of Pa 6d lies far down, among the s bands, which pull its lower mark down to −13.1 eV, and can pull its centre too, which comes out at −4.83 eV, so neither is given as a value.", "The highest energy at which K 3p holds most of the states is −14.53 eV, and the next band begins 0.75 eV above that.", "The remaining notes are on the crystal's structure and ground state.", "The ground state's moments on protactinium are the spins alone, without the orbital moments that spin–orbit coupling brings. The real moments on protactinium, and their order, may be quite different, or they may vanish."]}, "run_times": {"this_property": ["Our DFT code, r²SCAN+rVV10 single point with density of states (11 atoms, 100 k-points, 800-point k-mesh for the density of states, spin-polarised): 4.5 min on 16 vCPUs (Intel Xeon)."]}}